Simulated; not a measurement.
{"formula": "MgBeSi2P4", "space_group": "I-4", "property": "Seebeck coefficient against doping and temperature", "of": {"carriers": "holes"}, "method": {"name": "Boltzmann equation at a constant relaxation time, on r²SCAN's bands with spin–orbit coupling", "program": "The DFT code and BoltzTraP2 26.3.1", "known_error": "In our only tests with gaps over 1 eV in r²SCAN, on three oxides and TiCoSb, whose gaps reach 2.2 eV, it fell short of all 14 measured coefficients, typically by a third."}, "notes": ["BoltzTraP2 interpolated the bands from 424 k-points that symmetry leaves distinct, and misses further points near the edges by about 2 meV.", "Each mass is that of one parabolic band with as many holes and the same conductivity or Seebeck coefficient.", "The values without an axis are for grains of all orientations side by side.", "While one sign of carrier conducts, the coefficient depends on how the relaxation time changes with energy, and not on its length. The second set of values has scattering in proportion to the density of states, which in doped crystals missed measurements by more, nearly always falling short, and sometimes had the wrong sign.", "Doping only moves the Fermi level in the static crystal's bands, which is crude at 10²¹ per cm³. Phonon drag and polarons are left out, and whether the crystal can be so doped or so heated isn't calculated.", "The remaining notes are on the crystal's structure and ground state.", "The gap in r²SCAN is typically 20 to 30% too narrow, by our tests."], "caution": "Some of these results are doubtful; see the notes after them.", "structure": {"cell": {"a": 5.368, "c": 10.417}, "sites": [["Mg", "2a", 0, 0, 0], ["Be", "2c", 0, 0.5, 0.25], ["Si", "2b", 0, 0, 0.5], ["Si", "2d", 0, 0.5, 0.75], ["P", "8g", 0.2288, 0.2354, 0.3657]], "relaxed_in": "r²SCAN", "starting_structure": "a calculated one from the Open Quantum Materials Database"}, "values": {"net_doping_per_cm3": [1e+18, 1e+19, 1e+20, 1e+21], "seebeck_coefficient_microvolt_per_K": {"300 K": [597, 401, 218, 81], "600 K": [709, 511, 317, 145], "900 K": [768, 570, 373, 187]}, "seebeck_coefficient_with_scattering_by_density_of_states_microvolt_per_K": {"300 K": [477, 287, 136, 32], "600 K": [614, 417, 229, 75], "900 K": [681, 485, 291, 117]}, "seebeck_coefficient_by_axis_microvolt_per_K": {"a": {"300 K": [595, 399, 217, 82], "600 K": [709, 511, 316, 144], "900 K": [767, 569, 372, 186]}, "c": {"300 K": [600, 404, 220, 80], "600 K": [711, 513, 318, 146], "900 K": [769, 571, 374, 188]}}, "conductivity_over_relaxation_time_1e18_per_ohm_m_s": {"300 K": [0.039, 0.39, 3.9, 37], "600 K": [0.036, 0.36, 3.6, 33], "900 K": [0.032, 0.32, 3.1, 29]}, "conductivity_over_relaxation_time_by_axis_1e18_per_ohm_m_s": {"a": {"300 K": [0.039, 0.39, 3.8, 36], "600 K": [0.036, 0.36, 3.5, 32], "900 K": [0.031, 0.31, 3.1, 28]}, "c": {"300 K": [0.04, 0.4, 4.0, 38], "600 K": [0.037, 0.37, 3.7, 34], "900 K": [0.033, 0.33, 3.3, 30]}}, "undoped_seebeck_coefficient_microvolt_per_K": {"900 K": -290}, "undoped_seebeck_coefficient_with_scattering_by_density_of_states_microvolt_per_K": {"900 K": -823}, "undoped_seebeck_coefficient_by_axis_microvolt_per_K": {"a": {"900 K": -352}, "c": {"900 K": -131}}, "undoped_conductivity_over_relaxation_time_1e18_per_ohm_m_s": {"900 K": 0.00063}, "undoped_conductivity_over_relaxation_time_by_axis_1e18_per_ohm_m_s": {"a": {"900 K": 0.00068}, "c": {"900 K": 0.00053}}, "undoped_carriers_of_each_sign_per_cm3": {"900 K": 6600000000000000.0}, "fermi_level_below_the_valence_band_top_eV": {"300 K": [-0.09, -0.03, 0.04, 0.16], "600 K": [-0.27, -0.15, -0.03, 0.13], "900 K": [-0.48, -0.3, -0.12, 0.09]}, "conductivity_mass_in_electron_masses": {"300 K": [0.72, 0.72, 0.72, 0.77], "600 K": [0.78, 0.78, 0.78, 0.85], "900 K": [0.89, 0.89, 0.9, 0.98]}, "seebeck_mass_in_electron_masses": {"300 K": [2.2, 2.3, 2.4, 2.8], "600 K": [2.7, 2.7, 2.7, 2.9], "900 K": [2.8, 2.8, 2.8, 2.9]}, "highest_power_factor_over_relaxation_time_1e10_W_per_m_K2_s": {"300 K": 25, "600 K": 69, "900 K": 100}, "doping_at_that_power_factor_per_cm3": {"300 K": 5e+20, "600 K": 1e+21, "900 K": 1e+21}, "seebeck_coefficient_at_that_power_factor_microvolt_per_K": {"300 K": 110, "600 K": 145, "900 K": 187}, "gap_of_these_bands_eV": 1.56}, "ground_state": {"method": "r²SCAN", "program": "dft", "energy_above_hull_meV_per_atom": 54, "magnetic_order": "none"}, "notes_on_the_results": {"notes": ["The bands have a gap of 1.56 eV, against a gap of 1.57 eV without spin–orbit coupling.", "Within 0.3 eV of their top, the valence bands have maxima at Γ (one valley), at Γ (one valley, 0.02 eV lower) and at Γ (one valley, 0.08 eV lower).", "The undoped values hang on the gap, and the coefficient above all on the assumption that electrons and holes have the same relaxation time. At 900 K they hold only for a perfect crystal, since a real one's defects can outnumber so few carriers. At 900 K the coefficient can be tens of μV/K off, since the sums count no state over 18 kT from the Fermi level. At 300 and 600 K the gap is too wide for the sums to give them.", "The highest power factor is sought among the dopings of 10¹⁷ to 10²¹ per cm³ that give the coefficient the carriers' own sign, and leave the Fermi level within 0.5 eV of the gap. At 600 and 900 K it is still rising at one of those limits."]}, "run_times": {"this_property": ["r²SCAN+SOC single point with band energies, 3 runs (8 atoms, 75 k-points): from 7 s (bands at 39 k-points) to 25 s (bands at 243 k-points) on 16 vCPUs (AMD EPYC), summing to 54 s.", "r²SCAN+SOC single point with band energies (8 atoms, 75 k-points, bands at 9 k-points): 11 s on 4 vCPUs (AMD EPYC).", "BoltzTraP2, band interpolation and Boltzmann transport (8 atoms, 14 bands, 424 irreducible k-points): 22 s on 4 vCPUs (AMD EPYC).", "BoltzTraP2, band interpolation and search for valleys (8 atoms, 14 bands, 424 irreducible k-points): 24 s on 4 vCPUs (AMD EPYC).", "Together these used 18 vCPU-minutes."]}}